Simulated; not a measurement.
{"formula": "Sr3AcMn2O8", "space_group": "Amm2", "property": "band gap", "method": {"name": "HSE06, without phonons or spin–orbit coupling", "program": "dft", "known_error": "In our tests HSE06 and r²SCAN disagreed on which magnets are half-metals, as on Co₂MnSi and Co₂FeSi, and we have no test of one spin's gap against measurement."}, "notes": ["HSE06 exaggerates a metal's splitting of the spins, and can make a half-metal of one that really has no such gap, or no moments.", "The calculation keeps the crystal's symmetry, so it could miss a gap that needs orbitals or charges to order, or atoms to pair.", "The remaining notes are on the crystal's structure and ground state.", "r²SCAN+U can choose the wrong magnetic order, or give one to a crystal that really has none."], "caution": "The crystal's structure or ground state is in some doubt; see the notes after the results.", "values": {"band_gap_eV": 0.0, "gap_of_one_spin_eV": 4.34, "sizes_of_the_largest_moments_within_atomic_spheres_μB": {"Mn": 3.11}}, "structure": {"cell": {"a": 5.505, "b": 5.51, "c": 12.492}, "sites": [["Sr", "2a", 0, 0, 0], ["Sr", "2a", 0, 0, 0.281], ["Sr", "2b", 0.5, 0, 0.497], ["Mn", "2a", 0, 0, 0.6355], ["Mn", "2b", 0.5, 0, 0.1371], ["Ac", "2b", 0.5, 0, 0.7817], ["O", "2a", 0, 0, 0.4813], ["O", "2a", 0, 0, 0.7977], ["O", "2b", 0.5, 0, 0.2971], ["O", "2b", 0.5, 0, 0.9798], ["O", "8f", 0.2524, 0.2488, 0.6398]], "relaxed_in": "r²SCAN+U (U = 1.7 eV on Mn)", "starting_structure": "a guess, made by putting other elements into another crystal's structure, and relaxing or resizing it with learned potentials"}, "ground_state": {"method": "r²SCAN+U", "program": "dft", "energy_above_hull_meV_per_atom": 0, "band_gap_eV": 0.0, "band_gap_with_spin_orbit_eV": 0.0, "magnetic_order": "ferromagnetic", "kind_of_order_is_decided_in_this_method": false}, "notes_on_the_results": {"notes": ["It is a half-metal in HSE06: the minority spin has a gap of 4.34 eV, with the Fermi level about 2.4 eV above the gap's lower edge.", "In r²SCAN+U it is a half-metal too.", "The remaining notes are on the crystal's structure and ground state.", "The magnetic order is undecided, since the lowest states are too close to rank with confidence.", "The crystal comes out as a metal with its U, which suits insulators: a U favours moments, and an order of charges or orbitals that would open a gap can be missed."]}, "run_times": {"this_property": ["HSE06 single point with band energies, 2 runs (14 atoms, 90 k-points, bands at 7 k-points, spin-polarised): 1.8 to 4.4 min each on 32 vCPUs (Intel Xeon).", "PBEsol+U single point, 2 runs (14 atoms, 3×3×3 k-mesh, spin-polarised): 19 s each on 4 vCPUs (Intel Xeon).", "PBEsol+U search for the lowest filling of the orbitals (14 atoms, 3×3×3 k-mesh, spin-polarised, light settings): 22 s on 4 vCPUs (Intel Xeon).", "Together these used 3.4 vCPU-hours."]}}